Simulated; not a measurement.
{"formula": "Y3RhGa3Ge2", "space_group": "P-62m", "property": "orbital make-up of the electronic states", "method": {"name": "r²SCAN, with Löwdin's projections of the states", "program": "our DFT code", "known_error": "In our tests on 61 crystals, our DFT code and VASP agreed within 0.05 eV on a centre and 1 point on a share nine times in ten, but another choice of orbitals often changes a share by 10 to 60% of itself, and typically moves a centre by 0.1 eV, or by 0.3 for an early metal's d and 0.7 for a metal's p."}, "notes": ["Our DFT code projects the states on free atoms' orbitals, made orthogonal by Löwdin's method, and our own script averages over energy, so counts and shares are approximate.", "A shell's centre is the mean energy of the middle 80% of its filled states, over all its element's atoms, and its marks are the means around their 10% and 90% points. Its count includes its share of the bonds, so a formally empty shell has one too.", "Energies are from the Fermi level, and states are counted down to −12 eV, or −17 for Y 4d, Ga 4s, Ga 4p, Ge 4s and Ge 4p. A shell may have gaps between its marks, so its centre is a mean and needn't be a level. Weight in a distant band can pull a mark far out, and the centre too.", "Densities of states are of both spins, and are converged to about 5%, except beside narrow peaks and in dips. Those at the Fermi level are averaged over about 0.1 eV, so beside a steep edge they take in its tail.", "The rest of the states lies in shells that aren't named, such as most elements' outer s, or in no orbital, as between the atoms. Most metals' empty p shells aren't projected on, so their neighbours' counts and shares take in part of that weight.", "The d shell of Y is wide enough to take in part of the neighbours' states, so its weight in the filled states and at the Fermi level can be too high."], "values": {"filled_shells": {"Y 4d": {"electrons_per_atom": 2.1, "centre_eV": -2.88, "lower_mark_eV": -7.9, "upper_mark_eV": -0.6}, "Rh 4d": {"electrons_per_atom": 8.3, "centre_eV": -3.03, "lower_mark_eV": -4.5, "upper_mark_eV": -1.8}, "Ga 4s": {"electrons_per_atom": 1.1, "centre_eV": -7.17, "lower_mark_eV": -10.1, "upper_mark_eV": -3.0}, "Ga 4p": {"electrons_per_atom": 2.1, "centre_eV": -3.67, "lower_mark_eV": -8.6, "upper_mark_eV": -1.1}, "Ge 4s": {"electrons_per_atom": 1.3, "centre_eV": -9.19, "lower_mark_eV": -10.6, "upper_mark_eV": -5.2}, "Ge 4p": {"electrons_per_atom": 3.0, "centre_eV": -3.1, "lower_mark_eV": -6.4, "upper_mark_eV": -1.5}}, "states_at_the_fermi_level_per_eV_per_atom": 0.25, "mean_states_per_eV_per_atom_in_ranges_from_the_fermi_level": {"−1.5 to 0 eV": 0.33, "−0.3 to 0 eV": 0.2, "0 to 0.3 eV": 0.43, "0 to 1.5 eV": 0.54}, "shares_at_the_fermi_level_percent": {"Y 4d": 53, "Ga 4p": 19, "Rh 4d": 11, "Ge 4p": 7, "Ga 4s": 4, "Ge 4s": 2, "the rest": 4}, "states_at_the_fermi_level_per_eV_per_atom_of_its_element": {"Y 4d": 0.4, "Rh 4d": 0.26, "Ga 4s": 0.028, "Ga 4p": 0.15, "Ge 4s": 0.023, "Ge 4p": 0.08}}, "structure": {"cell": {"a": 6.95, "c": 4.2}, "sites": [["Y", "3f", 0.4101, 0, 0], ["Rh", "1a", 0, 0, 0], ["Ga", "3g", 0.7688, 0, 0.5], ["Ge", "2d", "1/3", "2/3", 0.5]], "relaxed_in": "r²SCAN", "starting_structure": "a calculated one from the Alexandria database"}, "ground_state": {"method": "r²SCAN", "program": "our DFT code", "energy_above_hull_meV_per_atom": 0, "magnetic_order": "none"}, "notes_on_the_results": {"notes": ["Within 1.5 eV of the Fermi level the density of states, per eV and atom and averaged over about 0.1 eV, is highest (1.02) at +1.45 eV. Within 1.5 eV of the Fermi level it is lowest (0.19) at −0.65 eV."]}, "run_times": {"this_property": ["Our DFT code, r²SCAN single point with density of states (9 atoms, 324 k-points, 1,936-point k-mesh for the density of states): 24 s on 16 vCPUs (AMD EPYC)."]}}